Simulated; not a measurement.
{"formula": "Si2ON2", "space_group": "Cmc2_1", "property": "a dopant's or impurity's charge states, levels and formation energy", "of": {"defect": "As on N's site"}, "series": ["Guests on N's site in Si2ON2 (Cmc2_1)", "As on N's site in different crystals"], "results": {"r²SCAN": {"method": {"name": "r²SCAN supercell at one k-point, searched from several starting structures in PBEsol, corrected for its size, and set against HSE06's band edges, with the energies of the states that are stable or nearly so from a larger supercell of 160 atoms", "program": "VASP 6.6.1 for the supercells and the alignment of the band edges, and our DFT code for the host's permittivities, gap in HSE06 and competing phases, with our own scripts for the search, the relaxations and the size correction", "known_error": "As it's run here, against 16 measured levels of s and p elements on a site (12 in Si or Ge), this method was 0.09 eV off on average, or 7% of the gap (34% at worst), where guessing mid-gap is 31% off. That passed our mark. It gave no value for 2 more. The tests of the method as it's run here weren't blind: the calculation, and our rules for which values count, were refined after results on those cases had been seen, though nothing was fitted to them. Formation energies were checked only for 8 interstitial 3d metals in Si, and were 0.43 eV (16%) from measured ones on average, and mostly too low.", "formation_energies": "They are VASP's, all lowered by 0.18 eV, which is our DFT code's difference from it on single points at a charge of 0, each with its own elements. That is because VASP's PAW files here are lighter."}, "values": {"host_band_gap_in_HSE06_eV": 6.62, "stable_charges": [2, 1, 0, -2], "further_charges_may_be_stable": true, "transition_levels": [{"charges": "+2/+1", "above_valence_band_eV": 0.47, "below_conduction_band_eV": 6.15}, {"charges": "+1/0", "above_valence_band_eV": 1.02, "below_conduction_band_eV": 5.6}, {"charges": "0/-2", "above_valence_band_eV": 5.59, "below_conduction_band_eV": 1.03}], "formation_energy_with_fermi_level_at_valence_band_top_eV": {"+3": 1.85, "+2": 1.52, "+1": 1.99, "0": 3.01, "-1": 9.09, "-2": 14.19}, "formation_energy_with_fermi_level_in_mid_gap_eV": 3.01, "growth_for_these_energies": {"favours_the_defect": "most", "chemical_potentials_from_elements_at_0_K_eV": {"As": -0.09, "N": -2.18}, "in_equilibrium_with": ["solid SiAs₂ from the Materials Project", "solid SiAs (structure by analogy)", "solid SiO₂ from the Materials Project"]}, "unpaired_electrons": {"+2": 0, "+1": 1, "0": 0, "-2": 0}, "capture_of_a_carrier": {"charge_before": -2, "captures": "hole", "zero_phonon_line_eV": 5.1, "relaxation_energy_eV": 2.2, "mean_phonon_energy_meV": null, "huang_rhys_factor": null, "classical_barrier_to_nonradiative_capture_eV": null, "emission_peak_if_radiative_eV": 2.9, "emission_width_at_300_K_eV": null}}, "bader_charges": {"method": "Bader's partition of r²SCAN's density in our DFT code, on VASP's structures and spins, in units of e. They are usually much smaller than formal charges.", "by_the_cell's_charge": {"+2": {"guest": -0.42, "atom_that_it_replaces": -2.41, "nearest_neighbours": [{"element": "Si", "count": 3, "mean_charge": 2.99, "in_the_perfect_crystal": 3.26}, {"element": "O", "count": 1, "mean_charge": -1.65, "in_the_perfect_crystal": -1.7}, {"element": "N", "count": 1, "mean_charge": -2.17, "in_the_perfect_crystal": -2.41}]}, "+1": {"guest": -1.38, "atom_that_it_replaces": -2.41, "nearest_neighbours": [{"element": "Si", "count": 3, "mean_charge": 3.11, "in_the_perfect_crystal": 3.26}]}, "0": {"guest": -1.77, "atom_that_it_replaces": -2.41, "nearest_neighbours": [{"element": "Si", "count": 3, "mean_charge": 3.04, "in_the_perfect_crystal": 3.26}]}, "−2": {"guest": -1.46, "atom_that_it_replaces": -2.41, "nearest_neighbours": [{"element": "Si", "count": 2, "mean_charge": 2.87, "in_the_perfect_crystal": 3.26}]}, "−3": {"guest": -1.52, "atom_that_it_replaces": -2.41, "nearest_neighbours": [{"element": "Si", "count": 2, "mean_charge": 2.84, "in_the_perfect_crystal": 3.26}]}}}, "second_code": {"method": "Our DFT code repeated the stable states in r²SCAN as single points on VASP's structures and spins, with its own PAW files and its own energies of the elements. It then searched each for a lower electronic state, with the spin free and the atoms held. The structures, the band edges, any change in a larger supercell and any hydrogen-like estimate are taken from the first calculation, so those aren't checked.", "levels_above_valence_band": {"(+2/+1)": {"VASP_eV": 0.47, "dft_eV": 0.49, "difference_as_percent_of_the_gap": 0.3}, "(+1/0)": {"VASP_eV": 1.02, "dft_eV": 1.03, "difference_as_percent_of_the_gap": 0.2}, "(0/−2)": {"VASP_eV": 5.59, "dft_eV": 5.6, "difference_as_percent_of_the_gap": 0.2}}, "formation_energy_from_the_elements_in_mid_gap": {"VASP_eV": 5.29, "dft_eV": 5.11, "difference_as_percent": -3.4}, "search_by_charge": {"+2": "It found no state more than 0.05 eV lower.", "+1": "It found no state more than 0.05 eV lower.", "0": "It found no state more than 0.05 eV lower.", "−2": "It found no state more than 0.05 eV lower.", "−3": "It found no state more than 0.05 eV lower."}}, "g0w0": {"method": "Our DFT code ran G₀W₀ from r²SCAN, without spin–orbit coupling, on the host's own cell, with a k-mesh of 3×3×3, and on the defect's closed shells, with the supercell's 80 sites and one k-point. A closed shell's quasiparticle gives the level with the atoms held, and our own code corrects that for the cell's size, taking its charge as a point. VASP's energy of the relaxation that follows is added where an electron leaves, and subtracted where one arrives. A level that takes several electrons at once is the mean of its steps. These levels weren't converged in the cell's size or checked against measurements, and a d or f level can depend strongly on the functional from which G₀W₀ starts.", "host's_gap_eV": 7.62, "levels": {"(+2/+1)": {"r²SCAN's_level_as_percent_of_HSE06's_gap": 7, "G₀W₀'s_level_above_its_valence_band_eV": 0.99, "as_percent_of_its_gap": 13, "steps": [{"from_charge": 2, "to_charge": 1, "G₀W₀'s_level_with_the_atoms_held_eV": 3.26, "r²SCAN's_relaxation_energy_eV": 2.34, "change_in_a_larger_supercell_eV": 0.06}]}, "(+1/0)": {"r²SCAN's_level_as_percent_of_HSE06's_gap": 15, "G₀W₀'s_level_above_its_valence_band_eV": 1.25, "as_percent_of_its_gap": 16, "steps": [{"from_charge": 0, "to_charge": 1, "G₀W₀'s_level_with_the_atoms_held_eV": 0.63, "r²SCAN's_relaxation_energy_eV": 0.56, "change_in_a_larger_supercell_eV": 0.06}]}, "(0/−2)": {"r²SCAN's_level_as_percent_of_HSE06's_gap": 84, "G₀W₀'s_level_above_its_valence_band_eV": 6.33, "as_percent_of_its_gap": 83, "steps": [{"from_charge": 0, "to_charge": -1, "G₀W₀'s_level_with_the_atoms_held_eV": 7.98, "r²SCAN's_relaxation_energy_eV": 1.15, "change_in_a_larger_supercell_eV": 0.05}, {"from_charge": -2, "to_charge": -1, "G₀W₀'s_level_with_the_atoms_held_eV": 3.52, "r²SCAN's_relaxation_energy_eV": 2.2, "change_in_a_larger_supercell_eV": 0.07}]}}}}, "HSE06": {"method": {"name": "HSE06 supercell at one k-point, with the atoms relaxed from where r²SCAN left them after a search in PBEsol, and also from where the other hybrid did, and corrected for its size, with r²SCAN's changes of energy in a larger supercell of 160 atoms", "program": "Our DFT code, after the semilocal runs in VASP 6.6.1, with our own scripts for the search, the relaxations and the size correction", "known_error": "As it's run here, against 18 measured levels of s and p elements on a site (13 in Si or Ge), this method was 0.08 eV off on average, or 9% of the gap (36% at worst), and mostly too high, where guessing mid-gap is 32% off. That passed our mark. The tests of the method as it's run here weren't blind: the calculation, and our rules for which values count, were refined after results on those cases had been seen, though nothing was fitted to them."}, "values": {"host_band_gap_eV": 6.6, "stable_charges": [2, 1, 0, -2], "further_charges_may_be_stable": true, "transition_levels": [{"charges": "+2/+1", "above_valence_band_eV": 0.48, "below_conduction_band_eV": 6.12}, {"charges": "+1/0", "above_valence_band_eV": 0.91, "below_conduction_band_eV": 5.69}, {"charges": "0/-2", "above_valence_band_eV": 5.52, "below_conduction_band_eV": 1.08}], "capture_of_a_carrier": {"charge_before": 1, "captures": "electron", "zero_phonon_line_eV": 5.69, "relaxation_energy_eV": 1.02, "mean_phonon_energy_meV": 73, "huang_rhys_factor": 13.9, "classical_barrier_to_nonradiative_capture_eV": 5.32, "emission_peak_if_radiative_eV": 4.67, "emission_width_at_300_K_eV": 0.68}}}, "DD-RSH-CAM": {"method": {"name": "DD-RSH-CAM supercell at one k-point, with the atoms relaxed from where r²SCAN left them after a search in PBEsol, and also from where the other hybrid did, and corrected for its size, with r²SCAN's changes of energy in a larger supercell of 160 atoms", "program": "Our DFT code, after the semilocal runs in VASP 6.6.1, with our own scripts for the search, the relaxations and the size correction", "known_error": "As it's run here, against 16 measured levels of s and p elements on a site (13 in Si or Ge), this method was 0.10 eV off on average, or 10% of the gap (42% at worst), and mostly too high, where guessing mid-gap is 31% off. That passed our mark. It gave no value for 2 more. The tests of the method as it's run here weren't blind: the calculation, and our rules for which values count, were refined after results on those cases had been seen, though nothing was fitted to them."}, "values": {"host_band_gap_eV": 8.13, "stable_charges": [4, 2, 1, 0, -2], "further_charges_may_be_stable": true, "transition_levels": [{"charges": "+4/+2", "above_valence_band_eV": 0.57, "below_conduction_band_eV": 7.56}, {"charges": "+2/+1", "above_valence_band_eV": 1.38, "below_conduction_band_eV": 6.74}, {"charges": "+1/0", "above_valence_band_eV": 1.9, "below_conduction_band_eV": 6.22}, {"charges": "0/-2", "above_valence_band_eV": 6.64, "below_conduction_band_eV": 1.48}], "capture_of_a_carrier": {"charge_before": 1, "captures": "electron", "zero_phonon_line_eV": 6.22, "relaxation_energy_eV": 1.09, "mean_phonon_energy_meV": 75, "huang_rhys_factor": 14.6, "classical_barrier_to_nonradiative_capture_eV": 6.05, "emission_peak_if_radiative_eV": 5.14, "emission_width_at_300_K_eV": 0.71}}}}, "formation_energy_from_the_elements_in_mid_gap": {"about": "The guest comes from its element at 0 K, and any atom that it replaces returns to its own, so no compound limits their chemical potentials. The Fermi level is in the middle of HSE06's gap, and each method has its own lowest charge there. The elements have r²SCAN's structures and magnetic orders in each method, but for weak moments and moves worth under 0.05 eV, and any change that r²SCAN found in a larger supercell is added in each. Unless it's noted otherwise, the r²SCAN and rev-vdW-DF2 values are VASP's, shifted by our DFT code's difference from it on single points in r²SCAN. The HSE06 value comes from the same code and supercells as its levels, with no dispersion forces. The rev-vdW-DF2 value comes from single points in VASP on r²SCAN's structures and spins, at each charge within 0.5 eV of the lowest in r²SCAN. HSE06's and rev-vdW-DF2's formation energies haven't been checked against measurements.", "r²SCAN": {"program": "VASP, shifted towards our DFT code", "charge": 0, "energy_eV": 5.11}, "HSE06": {"program": "our DFT code", "charge": 0, "energy_eV": 5.02, "by_charge_with_fermi_level_at_valence_band_top_eV": {"+2": 3.64, "+1": 4.12, "0": 5.02, "−2": 16.06}}, "rev-vdW-DF2": {"program": "VASP, shifted towards our DFT code", "charge": 0, "energy_eV": 4.75}, "agreement": {"on_the_sign": "they agree", "spread_eV": 0.36, "spread_as_percent_of_the_mean_size": 7}}, "explaining_quantities": {"about": "These are for the first supercell, and the charges that came out stable, except those whose energy is only an estimate. Each functional relaxes from the last one's structure, and stops once it's predicted to gain under 8 meV more (16 in r²SCAN, after its first step), so distances may be a few hundredths of an Å off its own minimum, or still the last one's. One k-point can split bonds that should be equal, by as much as 6% for a soft centre in a narrow gap, and so a splitting of that size doesn't show a real distortion. A guest's move off its site may be false too. Orbitals are Kohn–Sham ones at the supercell's one k-point, which misses the band edges, and count from that functional's own valence-band top with no correction for the cell's charge, so they aren't transition levels. The nearest atoms needn't all be bonded.", "host_band_edges_on_r²SCAN's_structure_with_the_mean_potentials_aligned": {"r²SCAN": {"valence_band_top_eV": 0.0, "conduction_band_bottom_eV": 5.63}, "HSE06": {"valence_band_top_eV": -0.72, "conduction_band_bottom_eV": 5.9}}, "host_static_permittivity_in_r²SCAN_principal_values": [5.4, 6.1, 6.5], "r²SCAN": {"moments_and_shares": "within VASP's atomic spheres", "nearest_atoms_of_the_replaced_atom_Å": {"Si": [1.72, 1.72, 1.73]}, "by_charge": {"+2": {"nearest_atoms_Å": {"N": [2.22], "Si": [2.29, 2.35, 2.71], "O": [2.59]}, "guest_off_its_site_Å": 1.42, "largest_move_of_a_host_atom_Å": 0.52, "the_cell's_moment_μB": 0, "highest_filled_orbital": {"eV": -0.2, "percent_on_the_guest": 1}, "lowest_empty_orbital": {"percent_on_the_guest": 31}}, "+1": {"nearest_atoms_Å": {"Si": [2.2, 2.27]}, "guest_off_its_site_Å": 0.9, "largest_move_of_a_host_atom_Å": 0.55, "the_cell's_moment_μB": 1, "moment_on_the_guest_μB": 0.35, "highest_filled_orbital": {"eV": -0.16, "percent_on_the_guest": 6}, "lowest_empty_orbital": {"eV": 0.81, "percent_on_the_guest": 55}}, "0": {"nearest_atoms_Å": {"Si": [2.19, 2.23, 2.25]}, "guest_off_its_site_Å": 1.08, "largest_move_of_a_host_atom_Å": 0.5, "the_cell's_moment_μB": 0, "highest_filled_orbital": {"eV": 0.43, "percent_on_the_guest": 44}, "lowest_empty_orbital": {"eV": 5.98, "percent_on_the_guest": 8}}, "-2": {"nearest_atoms_Å": {"Si": [2.2, 2.34, 2.93]}, "largest_move_of_a_host_atom_Å": 1.83, "the_cell's_moment_μB": 0, "highest_filled_orbital": {"eV": 1.89, "percent_on_the_guest": 65}, "lowest_empty_orbital": {"eV": 4.93, "percent_on_the_guest": 4}}, "-3": {"is_settled": false, "nearest_atoms_Å": {"Si": [2.18, 2.29], "N": [2.95]}, "largest_move_of_a_host_atom_Å": 1.93, "the_cell's_moment_μB": 1, "moment_on_the_guest_μB": 0.0, "highest_filled_orbital": {"eV": 3.98, "percent_on_the_guest": 4}, "lowest_empty_orbital": {"eV": 5.48, "percent_on_the_guest": 4}}}}, "HSE06": {"moments_and_shares": "Hirshfeld's and Voronoi's, in our DFT code", "nearest_atoms_of_the_replaced_atom_Å": {"Si": [1.72, 1.72, 1.73]}, "by_charge": {"+2": {"nearest_atoms_Å": {"N": [2.17], "Si": [2.3, 2.35], "O": [2.62]}, "guest_off_its_site_Å": 1.45, "largest_move_of_a_host_atom_Å": 0.5, "the_cell's_moment_μB": 0, "highest_filled_orbital": {"eV": -0.2, "percent_on_the_guest": 7}, "lowest_empty_orbital": {"eV": 3.49, "percent_on_the_guest": 25}}, "+1": {"nearest_atoms_Å": {"Si": [2.2, 2.25, 2.25]}, "guest_off_its_site_Å": 0.82, "largest_move_of_a_host_atom_Å": 0.55, "the_cell's_moment_μB": 1, "moment_on_the_guest_μB": 0.6, "highest_filled_orbital": {"eV": -0.14, "percent_on_the_guest": 10}, "lowest_empty_orbital": {"eV": 1.81, "percent_on_the_guest": 57}}, "0": {"nearest_atoms_Å": {"Si": [2.2, 2.23, 2.25]}, "guest_off_its_site_Å": 1.11, "largest_move_of_a_host_atom_Å": 0.49, "the_cell's_moment_μB": 0, "highest_filled_orbital": {"eV": 0.53, "percent_on_the_guest": 43}, "lowest_empty_orbital": {"eV": 6.87, "percent_on_the_guest": 10}}, "-2": {"nearest_atoms_Å": {"Si": [2.19, 2.33, 2.93]}, "guest_off_its_site_Å": 2.25, "largest_move_of_a_host_atom_Å": 1.81, "the_cell's_moment_μB": 0, "highest_filled_orbital": {"eV": 2.11, "percent_on_the_guest": 58}, "lowest_empty_orbital": {"eV": 5.81, "percent_on_the_guest": 6}}, "-3": {"is_settled": false, "nearest_atoms_Å": {"Si": [2.19, 2.28], "N": [2.94]}, "largest_move_of_a_host_atom_Å": 1.92, "the_cell's_moment_μB": 1, "moment_on_the_guest_μB": 0.04, "highest_filled_orbital": {"eV": 4.39, "percent_on_the_guest": 5}, "lowest_empty_orbital": {"eV": 6.28, "percent_on_the_guest": 5}}}}, "DD-RSH-CAM": {"moments_and_shares": "Hirshfeld's and Voronoi's, in our DFT code", "nearest_atoms_of_the_replaced_atom_Å": {"Si": [1.72, 1.72, 1.73]}, "by_charge": {"+4": {"nearest_atoms_Å": {"N": [2.1], "Si": [2.6]}, "guest_off_its_site_Å": 1.75, "largest_move_of_a_host_atom_Å": 1.05, "the_cell's_moment_μB": 0, "highest_filled_orbital": {"eV": 0.13, "percent_on_the_guest": 38}, "lowest_empty_orbital": {"eV": 4.83, "percent_on_the_guest": 43}}, "+2": {"nearest_atoms_Å": {"N": [2.1], "Si": [2.28, 2.3]}, "guest_off_its_site_Å": 1.49, "largest_move_of_a_host_atom_Å": 0.51, "the_cell's_moment_μB": 0, "highest_filled_orbital": {"eV": -0.09, "percent_on_the_guest": 35}, "lowest_empty_orbital": {"eV": 5.41, "percent_on_the_guest": 26}}, "+1": {"nearest_atoms_Å": {"Si": [2.2, 2.23, 2.23]}, "guest_off_its_site_Å": 0.75, "largest_move_of_a_host_atom_Å": 0.56, "the_cell's_moment_μB": 1, "moment_on_the_guest_μB": 0.65, "highest_filled_orbital": {"eV": -0.14, "percent_on_the_guest": 33}, "lowest_empty_orbital": {"eV": 3.51, "percent_on_the_guest": 60}}, "0": {"nearest_atoms_Å": {"Si": [2.19, 2.22, 2.24]}, "guest_off_its_site_Å": 1.09, "largest_move_of_a_host_atom_Å": 0.51, "the_cell's_moment_μB": 0, "highest_filled_orbital": {"eV": 0.78, "percent_on_the_guest": 50}, "lowest_empty_orbital": {"eV": 8.48, "percent_on_the_guest": 6}}, "-2": {"nearest_atoms_Å": {"Si": [2.18, 2.33], "O": [2.9]}, "guest_off_its_site_Å": 2.22, "largest_move_of_a_host_atom_Å": 1.7, "the_cell's_moment_μB": 0, "highest_filled_orbital": {"eV": 2.55, "percent_on_the_guest": 60}, "lowest_empty_orbital": {"eV": 7.54, "percent_on_the_guest": 5}}, "-3": {"is_settled": false, "nearest_atoms_Å": {"Si": [2.18, 2.29], "N": [2.94]}, "guest_off_its_site_Å": 2.22, "largest_move_of_a_host_atom_Å": 1.83, "the_cell's_moment_μB": 1, "moment_on_the_guest_μB": 0.04, "highest_filled_orbital": {"eV": 4.82, "percent_on_the_guest": 5}, "lowest_empty_orbital": {"eV": 8.09, "percent_on_the_guest": 5}}}}}, "structure": {"host": {"relaxed_in": "r²SCAN", "relaxed_by": "our DFT code", "cell": {"a": 8.885, "b": 5.501, "c": 4.856}, "sites": [["Si", "8b", 0.1768, 0.1507, 0], ["O", "4a", 0, 0.2111, 0.0515], ["N", "8b", 0.2182, 0.1241, 0.6551]], "starting_structure": "a measured one from the Crystallography Open Database"}, "defect_in_r²SCAN": {"supercell_vectors_Å": [[8.885, -5.501, 0.0], [-8.885, -5.501, 0.0], [0.0, -5.501, -9.712]], "the_16_nearest_atoms_from_the_guest_by_charge_Å": {"+2": [["N", 1.47, 1.66, 0.15], ["Si", 0.44, -0.7, 2.14], ["Si", 2.18, 0.36, -0.81], ["O", -0.82, -2.44, -0.23], ["Si", 0.72, -2.52, -0.69], ["O", -1.1, -0.47, 2.61], ["O", -0.9, 2.74, -0.3], ["O", -0.83, -0.41, -2.79], ["N", -2.83, -0.87, 0.32], ["N", 1.77, 0.46, -2.43], ["N", 1.57, 0.45, 2.68], ["Si", 0.65, 3.09, -0.61], ["Si", 0.72, -0.75, -3.1], ["Si", 1.94, 1.91, 1.88], ["Si", -2.62, -0.76, 2.04], ["N", 1.09, -2.27, -2.31]], "+1": [["Si", 0.23, -0.07, 2.19], ["Si", 0.24, -2.12, -0.75], ["Si", 1.83, 1.14, -0.71], ["O", -1.31, 0.19, 2.63], ["O", -1.09, 0.15, -2.74], ["N", -2.92, -0.37, 0.25], ["O", -1.27, -2.65, -0.49], ["N", 0.81, -1.71, -2.32], ["N", 1.45, 1.13, -2.37], ["N", 1.53, 2.6, 0.14], ["Si", 0.48, -0.15, -3.04], ["N", 1.34, 1.13, 2.64], ["N", 0.76, -1.64, 2.63], ["O", 3.26, 0.51, -0.31], ["N", 1.38, -3.02, 0.16], ["Si", -2.76, -1.95, -0.55]], "0": [["Si", 0.36, -0.23, 2.14], ["Si", 1.93, 0.93, -0.61], ["Si", 0.37, -2.12, -0.63], ["O", -1.18, -0.02, 2.66], ["O", -0.98, 0.02, -2.8], ["N", 1.6, 0.97, -2.31], ["O", -1.13, -2.73, -0.38], ["N", 1.68, 2.45, 0.2], ["N", -2.94, -0.56, 0.34], ["N", 0.92, -1.84, -2.25], ["Si", 0.6, -0.29, -2.99], ["N", 1.43, 0.98, 2.7], ["N", 0.9, -1.78, 2.69], ["O", -0.93, 3.23, -0.24], ["Si", -2.66, -0.38, 2.05], ["Si", -2.64, -2.09, -0.47]], "-2": [["Si", -0.88, 1.76, -0.99], ["Si", 1.74, 1.37, -0.75], ["Si", -2.56, -1.28, -0.6], ["N", 2.93, 0.12, -0.02], ["O", 0.48, 2.63, -1.29], ["Si", -2.58, 0.12, 1.49], ["O", 0.27, -2.36, 2.03], ["N", -1.74, -2.67, 0.05], ["N", -1.81, 1.45, 2.42], ["Si", -1.31, -2.57, 1.7], ["N", -1.82, 2.83, 0.0], ["N", -1.68, 1.6, -2.52], ["N", -2.2, -1.19, -2.34], ["N", 2.18, -2.67, 0.02], ["Si", 3.11, -1.41, -0.75], ["N", -2.21, -1.31, 2.42]], "-3, not settled": [["Si", -0.85, 1.75, -0.98], ["Si", 1.76, 1.28, -0.7], ["N", 2.95, 0.05, 0.04], ["Si", -2.58, -1.33, -0.61], ["Si", -2.65, 0.26, 1.4], ["O", 0.51, 2.62, -1.43], ["O", 0.25, -2.34, 2.04], ["N", -1.7, -2.72, 0.03], ["Si", -1.33, -2.53, 1.69], ["N", -1.69, 2.91, 0.0], ["N", -1.78, 1.49, 2.48], ["N", -1.71, 1.59, -2.51], ["N", -2.2, -1.24, -2.37], ["N", -2.23, -1.25, 2.36], ["N", 2.2, -2.73, 0.08], ["Si", 3.13, -1.47, -0.69]]}}}, "notes": {"on all the methods": ["Charges from +4 to −4 were calculated, in a supercell of 80 atoms whose images lie 10.4 Å apart. There, at one mean-value k-point, away from Γ, VASP relaxed 167 defect structures with PBEsol, and then, with r²SCAN, the best at each charge that the defect held. A relaxation stops, often at its first step in the second functional, once it is predicted to gain under 4 meV more in the first or 8 meV in the second (16 after its first step), and that gain is counted. One that runs out of steps may have up to 50 meV left. The size correction (after Kumagai and Oba) uses a static permittivity of 5.4 to 6.5 by axis. Of the structures in PBEsol, 84 began from random distortions, at charges of +3, +2, +1, 0, −1, −2 and −3, and four of these came to no usable end. Where PBEsol left other forms near the best there, the lowest few were relaxed in r²SCAN too. Last, 17 in PBEsol began from the best structure of a nearby charge, which led to a lower state at a charge of +4 and −4. That stage, with its finds carried to nearby charges, lowered the first supercell's own state by 0.11 eV at +4 and 0.53 eV at −4. Since the first supercell's size can decide between close structures, one more of them, at a charge of +2, was relaxed in r²SCAN in a larger one too. So was one that came of relaxing a winner's structure at a nearby charge in the first supercell, at a charge of +1. For the charge +2 such a structure lies 0.13 eV (2% of HSE06's gap) below the earlier choice there, and about level with it in the first supercell. It takes that one's place in both cells. A structure that was replaced didn't go on to the hybrids, in which it could be the lower.", "The search was cut short on the side of more negative charges, so one that isn't counted may be stable near the conduction band.", "At a charge of −2 and −3 it has moved so far that it is really an interstitial beside a vacancy.", "An electron that might trap itself beside it wasn't sought.", "Only the nearest neighbours are listed, so longer bonds may be left out.", "Every value leaves out spin–orbit coupling, which in r²SCAN hardly changes the host's gap.", "The host was relaxed with its symmetry kept. On a coarser k-mesh that both codes took, VASP's gap with the supercell's PAW files differs from our DFT code's in HSE06 by +0.005 eV (+0.1%), and in DD-RSH-CAM by +0.015 eV (+0.2%).", "DD-RSH-CAM's share of exact exchange comes from the electronic permittivity in r²SCAN, and wasn't made self-consistent. Fitted to the screening in the random-phase approximation on r²SCAN's bands, its inverse range is 1.41 Å⁻¹.", "The search can still miss a lower structure. In 91 settled defects of a random sample, twelve further random starting structures at each charge that they held lowered the least energy at some Fermi level by over 0.1 eV in 11, in r²SCAN's first supercell. The median of those falls was 0.4 eV (17% of the gap), and the largest 1.9 eV. Counting unstable charges too, 27 of 424 states fell by over 0.1 eV. This record's values include no such further random structures.", "At a charge of +4, the search's last stage replaced its earlier state, for a gain of under 0.5 eV. That earlier state could still be the lower in a larger supercell or a hybrid.", "To scale any error here, 0.1 eV is 1.5% of this crystal's gap in HSE06. The tests and other runs of ours that the methods' notes cite mostly used earlier builds of the programs."], "on r²SCAN": ["Aligned by the mean electrostatic potential, HSE06's valence-band top lies 0.72 eV below r²SCAN's, and its conduction-band bottom 0.27 eV above r²SCAN's, whose gap is 5.63 eV with the supercell's settings. Unless it is said below, a deep level stays put while those edges move, so its depth changes by that edge's shift.", "With r²SCAN, VASP also relaxed the states that are stable or nearly so in a larger supercell, of 160 atoms whose images lie 13.2 Å apart, and corrected them likewise. That changed their energies by −0.12 eV at +3, −0.16 eV at +2, −0.09 eV at +1, −0.03 eV at 0, +0.02 eV at −1, +0.08 eV at −2 and +0.15 eV at −3. The results include those changes, while the structures and the relaxation that follows a capture are the first cell's. Any other charge takes the change of the nearest one that was repeated, or of that one's earlier structure where the larger cell chose another. Counting from the valence-band top, and with the structures that the larger cell chose, the first cell alone gave (+2/+1) at 0.41 eV; (+1/0) at 0.96 eV; (0/−2) at 5.53 eV; (−2/−3) at 6.37 eV. Not all of that is settled.", "The level (0/−2) takes more than one electron at once (negative U), and there the charge −1 lies 0.49 eV higher.", "At a charge of 0, it has 3 Si at 2.19 to 2.25 Å, where N had 3 Si at 1.72 Å, and lies 1.1 Å off the site. At a charge of +1, with one unpaired electron and 57% of the atoms' spin on one As, it has 3 Si at 2.20 to 2.27 Å, where N had 3 Si at 1.72 Å, and lies 0.9 Å off the site. At a charge of +2, it has 1 N at 2.22 Å, 3 Si at 2.29 to 2.71 Å and 1 O at 2.59 Å, where N had 3 Si at 1.72 Å and 1 O at 2.72 Å, and lies 1.4 Å off the site. At a charge of −2, it has 2 Si at 2.20 to 2.34 Å, where N had 3 Si at 1.72 Å (of which 2 Si are now 2.93 to 2.98 Å away), and lies 2.3 Å off the site, and one O atom has moved 1.8 Å away from the defect's site. At a charge of −3, with one unpaired electron and 62% of the atoms' spin on two Si, it has 2 Si at 2.18 to 2.29 Å, where N had 3 Si at 1.72 Å (of which 2 Si are now 2.96 to 3.01 Å away), and lies 2.3 Å off the site, and one O atom has moved 1.9 Å away from the defect's site.", "At a charge of −4 it or the atoms near it can rearrange, but the best such structure that was found misses being stable by 0.36 eV where it comes nearest: it has 2 Si at 2.31 Å, where N had 3 Si at 1.72 Å (of which 2 Si are now 2.94 to 2.97 Å away), and lies 2.4 Å off the site, and one O atom has moved 1.5 Å off its site.", "At a charge of −2 the defect can capture a hole from the valence-band top, which frees 5.10 eV. The atoms then rearrange, by 24.6 amu^½ Å in mass-weighted distance, and give 2.20 eV to phonons, so the emission peaks at 2.90 eV. Of that relaxation, 0.15 eV is the correction for the cell's size, mostly for the ions' polarisation beyond it. The motion and its forces are only those within the cell. An atom moves by 1.5 Å or more, even to the nearest copy of the final structure. Any error in HSE06's gap passes into these energies. So this capture's relaxation probably includes a step from one well to another, which one pair of parabolas doesn't describe, and no phonon energy, Huang–Rhys factor, barrier or width is given. This capture is at the level (−1/−2), 5.10 eV above the valence-band top and 1.51 eV below the conduction-band bottom. That isn't among the levels above, since the state at a charge of −1 misses being stable by 0.49 eV where it comes nearest. In that state, with one unpaired electron and 65% of the atoms' spin on two Si and one N, it has 3 Si at 2.19 to 2.32 Å, where N had 3 Si at 1.72 Å, and lies 1.2 Å off the site, and one O atom has moved 0.9 Å away from the defect's site. The hole is taken from its band's edge, though by this method it first traps itself in this crystal, by 0.26 eV, which would lower the zero-phonon line by as much. In our tests of an earlier version of this method in GaN, emission peaks were 0.15 to 0.9 eV too low, or 4 to 26% of its gap.", "At a charge of −3 the last electron lies on the host, is repelled by the defect, and is bound by less than the conduction-band bottom moves from r²SCAN to HSE06, so that charge isn't counted. Whether a charge more negative than −2 is stable isn't known, since that turns on an energy that this method can't give.", "These numbers aren't settled, and are only for information. With the Fermi level at the valence-band top, the formation energy came out at 20.63 eV at a charge of −3 and 27.61 eV at −4. Counted from the valence-band top, the runs put the level (−2/−3) at 6.44 eV.", "N₂ and O₂ are taken as no richer than at 1000 K and 1 bar, and all else is at 0 K.", "The supercell's shape and volume were held, and the strain around this As reaches its images, so the formation energies may be too high or too low.", "At a charge of +4 and +3, where it isn't stable, the last carriers may be the band's own, which only so small a cell holds near the defect. The size correction reaches 5.2 eV in the first supercell, so the energy at a charge of +4, +3 and +2 is less sure. The level (+2/+1) lies inside r²SCAN's own valence band, and would leave the gap if it moved with that edge to HSE06's. HSE06 often makes so wide a gap too narrow, by a few tenths of an eV or, in the widest, by over 2 eV, so levels may lie further from one edge or both than is given, and one just inside the true gap may be missed. The edges' error also passes into the formation energies of charged states, and of those with a shallow or localised carrier.", "The chemical potentials rest on energies at 0 K in r²SCAN, by our DFT code, of the elements, the host and any competing phases, each relaxed within its symmetry and searched for lower magnetic states in small cells. Those phases were picked from lists of known and predicted crystals by earlier calculations and learned potentials' estimates, so one may have been missed. Unmeasured cells that seem to be only the host with a little of the guest weren't counted.", "The potentials depend on a compound of which our lists have no measured structure. If it isn't really so stable, the defect would usually cost less.", "Between the charges −2 and −3 this As's Bader charge changes by only 0.06 e, so the carriers that make that difference probably lie mostly on the host's atoms."], "on HSE06": ["Our DFT code then relaxed the perfect cell and eleven of the defect's structures in HSE06, on the same lattice. The perfect cell's atoms hardly moved. The valence-band top and the gap of 6.60 eV are HSE06's by our DFT code for the crystal's own cell, whose atoms were relaxed likewise, but on a k-mesh and with its symmetry kept. That narrowed the gap by 0.02 eV.", "A charge of −3 isn't counted, since in r²SCAN the last carrier at −3 lies on the host, and is repelled by the defect.", "At each structure's end our DFT code searched for a lower electronic state, with the net spin free. The atoms were held in that search, so it can miss a state that is lower only once they have moved. For the states that count it found none more than 0.03 eV lower.", "At a charge of +3 the defect was also relaxed from the structure and spin that it has in DD-RSH-CAM, which gave no clearly lower state that it holds tightly. At a charge of +2 the defect was also relaxed from the structure and spin that it has in DD-RSH-CAM, which gave no clearly lower state that it holds tightly.", "With r²SCAN, VASP also relaxed the states that are stable or nearly so in a larger supercell, of 160 atoms whose images lie 13.2 Å apart, and corrected them likewise. That changed their energies by −0.12 eV at +3, −0.16 eV at +2, −0.09 eV at +1, −0.03 eV at 0, +0.02 eV at −1, +0.08 eV at −2 and +0.15 eV at −3. HSE06 wasn't run in that cell, and its energies at those charges are given the same changes. Any other charge takes the change of the nearest one that was repeated, or of that one's earlier structure where the larger cell chose another.", "As the Fermi level rises through the gap, the defect's charge seems to go from +2 to +1, then 0, then −2, then −3. (+2/+1) lies 0.48 eV above the valence-band top and 6.12 eV below the conduction-band bottom. (+1/0) lies 0.91 eV above the valence-band top and 5.69 eV below the conduction-band bottom. (0/−2) lies 5.52 eV above the valence-band top and 1.08 eV below the conduction-band bottom. It takes more than one electron at once (negative U), and there the charge −1 lies 0.58 eV higher. (−2/−3) isn't settled, and came out 6.46 eV above the valence-band top and 0.14 eV below the conduction-band bottom.", "Counting from the valence-band top, the study from r²SCAN's energies, in HSE06's gap of 6.62 eV on r²SCAN's structure, has (+2/+1) at 0.47 eV; (+1/0) at 1.02 eV; (0/−2) at 5.59 eV; (−2/−3) at 6.44 eV. Not all of that study's levels are settled.", "At a charge of 0, it has 3 Si at 2.20 to 2.25 Å, where N had 3 Si at 1.72 Å, and lies 1.1 Å off the site. At a charge of +1, with one unpaired electron and 60% of the atoms' spin on one As, it has 3 Si at 2.20 to 2.25 Å, where N had 3 Si at 1.72 Å, and lies 0.8 Å off the site. At a charge of +2, it has 1 N at 2.17 Å, 2 Si at 2.30 to 2.35 Å and 1 O at 2.62 Å, where N had 3 Si at 1.72 Å and 1 O at 2.72 Å (of which 1 Si is now 2.76 Å away), and lies 1.4 Å off the site. At a charge of −2, it has 2 Si at 2.19 to 2.33 Å, where N had 3 Si at 1.72 Å (of which 2 Si are now 2.93 to 2.96 Å away), and lies 2.3 Å off the site, and one O atom has moved 1.8 Å away from the defect's site. At a charge of −3, with one unpaired electron and 57% of the atoms' spin on two Si, it has 2 Si at 2.19 to 2.28 Å, where N had 3 Si at 1.72 Å (of which 2 Si are now 2.99 to 3.02 Å away), and lies 2.3 Å off the site, and one O atom has moved 1.9 Å away from the defect's site.", "At a charge of −4 it can rearrange, but the best such structure that was found misses being stable by 0.17 eV where it comes nearest: it has 2 Si at 2.28 Å, where N had 3 Si at 1.72 Å (of which 2 Si are now 2.94 to 2.98 Å away), and lies 2.4 Å off the site, and one O atom has moved 1.5 Å off its site.", "The defect's own relaxation in HSE06 gained 0.06 eV at +4, 0.04 eV at +3, 0.03 eV at +2, 0.04 eV at +1, 0.01 eV at 0, 0.02 eV at −1, 0.02 eV at −2, 0.02 eV at −3 and 0.01 eV at −4.", "At a charge of +1 the defect can capture an electron from the conduction-band bottom, which frees 5.69 eV. The atoms then move, by 3.2 amu^½ Å in mass-weighted distance, and give 1.02 eV to phonons, so the emission peaks at 4.67 eV. Of that relaxation, 0.29 eV is the correction for the cell's size, mostly for the ions' polarisation beyond it. The motion and its forces are only those within the cell. By the forces that set off that motion, the phonons' mean energy is 73 meV, and so the Huang–Rhys factor is 14. That makes the band 0.65 eV wide at half its height in the cold, and 0.68 eV at 300 K. The two states' parabolas cross 5.3 eV up, which is the classical barrier to capture without light. Any error in HSE06's gap passes into these energies. Stiff modes rule the phonons' mean energy, so the Huang–Rhys factor is a lower bound. This hybrid's light, as it's calculated here, wasn't checked against measurement.", "That near the conduction-band bottom, and at so high a charge, (−2/−3) may not lie in the gap at all, given the error of the correction for the cell's size.", "HSE06 often makes so wide a gap too narrow, by a few tenths of an eV or, in the widest, by over 2 eV, so levels may lie further from one edge or both than is given, and one just inside the true gap may be missed."], "on DD-RSH-CAM": ["Our DFT code then relaxed the perfect cell and eleven of the defect's structures in DD-RSH-CAM, on the same lattice. The perfect cell's atoms moved by up to 0.09 Å, which gained 0.27 eV, and the defect's structures were given the same moves beforehand. The valence-band top and the gap of 8.13 eV are DD-RSH-CAM's by our DFT code for the crystal's own cell, whose atoms were relaxed likewise, but on a k-mesh and with its symmetry kept. That narrowed the gap by 0.09 eV. DD-RSH-CAM's share of exact exchange falls from 100% at short range to 31% at long range, which is the inverse of the crystal's electronic permittivity, and is half way between at 0.3 Å.", "A charge of −3 isn't counted, since in r²SCAN the last carrier at −3 lies on the host, and is repelled by the defect.", "At each structure's end our DFT code searched for a lower electronic state, with the net spin free. The atoms were held in that search, so it can miss a state that is lower only once they have moved. For the states that count it found none more than 0.03 eV lower.", "At a charge of +3 the defect was also relaxed from the structure and spin that it has in HSE06, which gave no clearly lower state that it holds tightly. At a charge of +2 the defect was also relaxed from the structure and spin that it has in HSE06, which gave no clearly lower state that it holds tightly.", "With r²SCAN, VASP also relaxed the states that are stable or nearly so in a larger supercell, of 160 atoms whose images lie 13.2 Å apart, and corrected them likewise. That changed their energies by −0.12 eV at +3, −0.16 eV at +2, −0.09 eV at +1, −0.03 eV at 0, +0.02 eV at −1, +0.08 eV at −2 and +0.15 eV at −3. DD-RSH-CAM wasn't run in that cell, and its energies at those charges are given the same changes. Any other charge takes the change of the nearest one that was repeated, or of that one's earlier structure where the larger cell chose another.", "As the Fermi level rises through the gap, the defect's charge seems to go from +4 to +2, then +1, then 0, then −2, then −3. (+4/+2) lies 0.57 eV above the valence-band top and 7.56 eV below the conduction-band bottom. It takes more than one electron at once, but there the charge +3 lies 0.00 eV higher, so near that a negative U isn't shown. (+2/+1) lies 1.38 eV above the valence-band top and 6.74 eV below the conduction-band bottom. (+1/0) lies 1.90 eV above the valence-band top and 6.22 eV below the conduction-band bottom. (0/−2) lies 6.64 eV above the valence-band top and 1.48 eV below the conduction-band bottom. It takes more than one electron at once (negative U), and there the charge −1 lies 0.67 eV higher. (−2/−3) isn't settled, and came out 7.55 eV above the valence-band top and 0.58 eV below the conduction-band bottom.", "Counting from the valence-band top, the study from r²SCAN's energies, in HSE06's gap of 6.6 eV, has (+2/+1) at 0.47 eV; (+1/0) at 1.02 eV; (0/−2) at 5.59 eV; (−2/−3) at 6.44 eV. That puts (+2/+1) 6.15 eV, (+1/0) 5.60 eV, (0/−2) 1.03 eV and (−2/−3) 0.17 eV below HSE06's conduction-band bottom. Not all of that study's levels are settled.", "At a charge of 0, it has 3 Si at 2.19 to 2.24 Å, where N had 3 Si at 1.72 Å, and lies 1.1 Å off the site. At a charge of +1, with one unpaired electron and 65% of the atoms' spin on one As, it has 3 Si at 2.20 to 2.23 Å, where N had 3 Si at 1.72 Å, and lies 0.8 Å off the site. At a charge of +2, it has 1 N at 2.10 Å and 2 Si at 2.29 Å, where N had 3 Si at 1.72 Å (of which 1 Si is now 2.98 Å away), and lies 1.5 Å off the site. At a charge of −2, it has 2 Si at 2.18 to 2.33 Å, where N had 3 Si at 1.72 Å (of which 2 Si are now 2.99 Å away), and lies 2.2 Å off the site, and one O atom has moved 1.7 Å away from the defect's site. At a charge of −3, with one unpaired electron and 58% of the atoms' spin on two Si, it has 2 Si at 2.18 to 2.29 Å, where N had 3 Si at 1.72 Å (of which 2 Si are now 3.04 Å away), and lies 2.2 Å off the site, and one O atom has moved 1.8 Å away from the defect's site.", "At a charge of −4 it can rearrange, but the best such structure that was found misses being stable by 0.04 eV where it comes nearest: it has 2 Si at 2.30 Å and 1 O at 2.77 Å, where N had 3 Si at 1.72 Å and 1 O at 2.71 Å (of which 2 Si are now 2.97 to 3.00 Å away), and lies 2.4 Å off the site, and one O atom has moved 1.4 Å off its site.", "The defect's own relaxation in DD-RSH-CAM gained 0.24 eV at +4, 0.19 eV at +3, 0.14 eV at +2, 0.11 eV at +1, 0.05 eV at 0, 0.08 eV at −1, 0.24 eV at −2, 0.27 eV at −3 and 0.25 eV at −4.", "At a charge of +1 the defect can capture an electron from the conduction-band bottom, which frees 6.22 eV. The atoms then move, by 3.6 amu^½ Å in mass-weighted distance, and give 1.09 eV to phonons, so the emission peaks at 5.14 eV. Of that relaxation, 0.30 eV is the correction for the cell's size, mostly for the ions' polarisation beyond it. The motion and its forces are only those within the cell. By the forces that set off that motion, the phonons' mean energy is 75 meV, and so the Huang–Rhys factor is 15. That makes the band 0.67 eV wide at half its height in the cold, and 0.71 eV at 300 K. The two states' parabolas cross 6.1 eV up, which is the classical barrier to capture without light. Any error in DD-RSH-CAM's gap passes into these energies. Stiff modes rule the phonons' mean energy, so the Huang–Rhys factor is a lower bound. This hybrid's light, as it's calculated here, wasn't checked against measurement.", "In the study in r²SCAN, the last hole at a charge of +4 is bound hardly more deeply, if at all, than one that traps itself in the perfect crystal, which gains 0.26 eV with its self-interaction avoided. So it may belong or pass to the host, and that charge may not be stable. In our tests on oxides of Zn, Cd or main-group metals, DD-RSH-CAM's gap was usually wider than the measured one, in nine of them by 0.7 eV on average. So this gap may be too wide, and levels may lie nearer one edge or both than is given.", "No charge more positive than +4 was calculated, though it may reach one, so a level may be missing, and the formation energy too high."]}, "run_times": ["HSE06 single point, with a search for lower states, in our DFT code (80 atoms): 199 s on 8 vCPUs (AMD EPYC).", "HSE06 relaxation, with a search for lower states, in our DFT code, 5 runs (80 atoms): 94 to 510 s each on 8 vCPUs (AMD EPYC, Intel Xeon).", "HSE06 band edges of the host in our DFT code (10 atoms): 11 s on 16 vCPUs (AMD EPYC).", "HSE06 relaxation of the host's own cell in our DFT code (10 atoms): 100 s on 8 vCPUs (Intel Xeon).", "HSE06 band edges of the host in our DFT code (10 atoms): 27 s on 8 vCPUs (Intel Xeon).", "HSE06 relaxation, with a search for lower states, in our DFT code, 7 runs (80 atoms): 13 to 22 s each on one H200.", "DD-RSH-CAM single point, with a search for lower states, in our DFT code (80 atoms): 254 s on 8 vCPUs (AMD EPYC).", "DD-RSH-CAM relaxation, with a search for lower states, in our DFT code, 5 runs (80 atoms): 207 to 961 s each on 8 vCPUs (AMD EPYC, Intel Xeon).", "DD-RSH-CAM band edges of the host in our DFT code (10 atoms): 16 s on 16 vCPUs (AMD EPYC).", "DD-RSH-CAM relaxation of the host's own cell in our DFT code (10 atoms): 52 s on 8 vCPUs (AMD EPYC).", "DD-RSH-CAM band edges of the host in our DFT code (10 atoms): 79 s on 8 vCPUs (Intel Xeon).", "DD-RSH-CAM relaxation, with a search for lower states, in our DFT code, 7 runs (80 atoms): 22 to 33 s each on one H200.", "HSE06 single point, with a search for lower states, in our DFT code (80 atoms): 8 s on one H200.", "DD-RSH-CAM single point, with a search for lower states, in our DFT code (80 atoms): 11 s on one H200.", "HSE06 single point of a reference in our DFT code, 2 runs (2 atoms): 6 to 57 s each on 8 vCPUs (AMD EPYC).", "r²SCAN single point, with a search for lower states, in our DFT code, 6 runs (80 atoms): 37 to 127 s each on 8 vCPUs (AMD EPYC, Intel Xeon).", "r²SCAN single point of a reference in our DFT code, 2 runs (2 atoms): 3 to 6 s each on 8 vCPUs (AMD EPYC).", "G₀W₀ of the host in our DFT code (10 atoms): 10 s on 16 vCPUs (AMD EPYC).", "G₀W₀ of a doped supercell in our DFT code, 3 runs (80 atoms): 99 to 112 s each on 16 vCPUs (AMD EPYC, Intel Xeon)."]}